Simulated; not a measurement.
{"subject": "Diffusion of one Co adatom on Al(111) with Pb in a quarter of its top layer", "series": ["Adatoms on Al(111) with Pb in a quarter of its top layer, in which the adatom changes", "Co adatoms on Al(111), with a solute in a quarter of its top layer, in which the solute changes"], "substrate": "The cell has Al₆₀Pb₄ and one adatom, in 11.28 × 11.28 Å at 60°, and is 22.4 Å high. It was cut from the fcc crystal (a = 3.990 Å in r²SCAN+rVV10), with close-packed rows along x, and its lowest 32 atoms are held. The added element's arrangement is a chosen model, p(2×2), and wasn't compared with others, such as mixed, clustered or misfitted ones. The clean slab was relaxed in each semilocal method, also from one random shake, which found nothing lower by over 0.02 eV. No other reconstruction was tried, whatever the real face does.", "method": {"r²SCAN+rVV10": "Plane-wave PAW in the DFT code, with a cutoff of 510 eV (the middle of a smooth one), 3 × 3 k-points centred on Γ, Gaussian smearing of 0.15 eV extrapolated to zero, and a dipole correction. Spin is collinear, with a free moment. Each site and saddle is converged to 0.03 eV/Å on DFT's own forces, and each saddle's DFT curvature along its path is negative or nearly zero, unless a doubt says otherwise. Forces had an SCF tolerance of 1e-6 eV an atom, which is looser than the default. Each energy had the default, and the program's search for lower electronic states.", "PBEsol": "Converged in the same way at its own lattice constant (+0.6%), with a cutoff of 420 eV. Its points began at r²SCAN+rVV10's, and it had no search of its own for other sites or paths.", "RPBE": "Converged in the same way at its own lattice constant (+1.9%), with a cutoff of 420 eV. Its points began at r²SCAN+rVV10's, and it had no search of its own for other sites or paths.", "search": "The learned potential PET-OMat-S v1.0.0, corrected to this case's 45 r²SCAN+rVV10 points, proposed the structures. From 8 unlike places it found 2 sites and traced 1 path between sites. Exchange with the surface's atoms isn't covered. Every energy here is DFT's, but which sites a saddle joins, and the stability of each point in other directions, rest on that corrected potential.", "left_out": "The energies have no zero-point or thermal part, and no spin–orbit coupling. The cell is neutral, and the surface has no defects but those named."}, "known_errors": ["No measurement on a strained, capped, alloyed or partly covered metal was compared. Against 87 measured barriers on flat faces, mostly of metals, r²SCAN+rVV10's median error is 26% (0.08 eV), more often too high than too low, which misses our mark of 20%. Between cases that share an adatom or a substrate and differ by over 0.1 eV, it has the right order in 169 of 186 pairs, with a mean error of 47% of the mean difference. The measurements have errors too, and those of different laboratories sometimes differ severalfold. On the 67 that all three have, the median errors are 25% in r²SCAN+rVV10, 26% in PBEsol and 19% in RPBE.", "Against 26 measured adsorption energies of metal atoms, nearly all on metals, r²SCAN+rVV10's median error is 26% (0.53 eV; always guessing the measured median gives 15%), and it binds too strongly in 21. That misses our mark of 10%.", "A harder search from other starts, begun on another potential, was made for 24 random cases of this sort. It changed none of 31 barriers by over 0.03 eV, and 2 more had a value in only one of the searches. Rearranged structures are only met by chance, and it met one over 0.1 eV below the usual search's lowest in 1 of those cases. In one its lowest site was 1.6 eV (20%) higher.", "In 15 random cases on flat metals, two more layers with a finer k-mesh and more vacuum changed barriers by a mean of 0.01 eV (2% of their mean size) and at most 0.03 eV, and adsorption energies by a mean of 0.04 eV (1% or less of their mean size) and at most 0.14 eV. In 1 case the larger cell gave no barrier. In one more the two cells' lowest sites were unlike structures, 2.8 eV apart.", "In 11 random cases on flat metals, a wider cell changed barriers by a mean of 0.01 eV (3% of their mean size) and at most 0.07 eV, and adsorption energies by a mean of 0.04 eV (1% of their mean size) and at most 0.11 eV. In one more the two cells' lowest sites were unlike structures, 1.1 eV apart."], "meanings": "An adsorption energy is from the clean slab and the free atom, and is negative where the atom binds. A barrier for hopping is the highest saddle on the lowest route that was found from the adatom's lowest site to a copy of it, less that site's energy. A structure counts as rearranged, and not as a site, if an atom of the slab has left its place, or if the adatom lies over 2 Å below where it would touch the slab from above (by covalent radii).", "doubts": ["Some of these results are doubtful; see the notes after them."], "energies_eV": {"adsorption energy": {"r²SCAN+rVV10": -3.686, "PBEsol": -4.883, "RPBE": -3.642}, "adsorption energy in the rearranged structure": {"r²SCAN+rVV10": -5.515}}, "not_found": ["r²SCAN+rVV10 has no barrier for hopping in the easiest direction, as the paths that were tried lead down into a rearranged structure."], "agreement_between_methods": ["The adsorption energy spans 1.241 eV among these 3 methods, or 30% of their mean size.", "They agree on the sign of each energy that more than one of them gives."], "sites_and_saddles_in_r²SCAN+rVV10": {"lowest site": {"place": "an hcp hollow (above an atom of the second layer)", "nearest_neighbours_A": "3 Al at 2.33, 2 Pb at 2.82, 1 Pb at 2.83", "height_over_the_clean_slab's_outermost_atom_A": 0.13, "most_displaced_atom_of_the_slab": "Pb, by 0.52 Å", "adatom's_Bader_charge_e": -1.81, "adatom's_Hirshfeld_moment_muB": 1.28, "cell's_moment_muB": 1.2, "change_in_the_work_function_eV": 0.08, "atoms_around_the_adatom_A": "Co 0.00 0.00 0.00; Al -1.49 0.86 -1.57; Al 0.00 -1.72 -1.57; Al 1.49 0.86 -1.57; Pb 2.44 -1.41 0.15; Pb -2.44 -1.41 0.15; Pb 0.00 2.82 0.14; Al 0.00 0.00 -3.79"}, "other site 1": {"energy_over_the_lowest_site_eV": 0.058, "place": "an fcc hollow (above no atom of the second layer)", "nearest_neighbours_A": "3 Al at 2.39, 3 Pb at 2.82", "height_over_the_clean_slab's_outermost_atom_A": 0.25, "most_displaced_atom_of_the_slab": "Pb, by 0.52 Å", "adatom's_Bader_charge_e": -1.5, "adatom's_Hirshfeld_moment_muB": 1.56, "cell's_moment_muB": 1.65, "change_in_the_work_function_eV": 0.1, "atoms_around_the_adatom_A": "Co 0.00 0.00 0.00; Al 0.00 1.71 -1.66; Al 1.48 -0.86 -1.66; Al -1.49 -0.86 -1.66; Pb 2.44 1.41 0.01; Pb -2.44 1.41 0.01; Pb 0.00 -2.82 0.01"}, "rearranged structure": {"energy_over_the_lowest_site_eV": -1.829, "place": "beneath the surface", "nearest_neighbours_A": "2 Al at 2.34, 2 Al at 2.38, 2 Al at 2.57, 1 Al at 2.62, 1 Pb at 2.75", "height_over_the_clean_slab's_outermost_atom_A": -1.89, "most_displaced_atom_of_the_slab": "Pb, by 0.94 Å, with its neighbours 1 Co at 2.75, 1 Al at 2.90, 1 Al at 2.91, 2 Al at 3.07 Å", "adatom's_Hirshfeld_moment_muB": 0.0, "change_in_the_work_function_eV": 0.07, "atoms_around_the_adatom_A": "Co 0.00 0.00 0.00; Al -0.58 1.34 -1.83; Al 0.87 -1.17 -1.83; Al 0.90 2.14 0.53; Al 2.30 -0.30 0.53; Al -1.85 1.70 0.54; Al 0.55 -2.45 0.53; Al -1.86 -1.08 -1.50; Pb -1.34 -0.78 2.28; Al 2.22 1.28 -1.72; Al -3.69 -0.46 0.60; Al -2.24 -2.97 0.61; Al -3.44 1.25 -1.72; Al -0.63 -3.61 -1.72; Al 0.81 0.47 -4.00"}}, "clean_surface": {"work_function_eV": {"r²SCAN+rVV10": 3.82, "PBEsol": 3.85, "RPBE": 3.54}}, "free_atom": {"moment_muB": {"r²SCAN+rVV10": 3.0, "PBEsol": 3.0, "RPBE": 3.0}}, "notes_on_the_results": {"doubts": ["The search met a structure in which the atom has gone beneath the surface, or displaced or reacted with its atoms, and which is 1.83 eV lower in r²SCAN+rVV10. So any barriers are those of a metastable adatom, and the barrier to that structure, which wasn't calculated, may be lower.", "The methods give the adatom unlike spins at its lowest site, with 1.3 μB in r²SCAN+rVV10, 0.0 μB in PBEsol and 0.0 μB in RPBE."]}, "run_times": ["r²SCAN+rVV10 relaxation of a bulk metal in the DFT code (1 atoms): 7 s on 8 vCPUs (AMD EPYC).", "r²SCAN+rVV10 relaxation of a clean slab (64 atoms): 127 s on 16 vCPUs (AMD EPYC).", "search for sites and paths on the learned potential PET-OMat-S v1.0.0 (65 atoms): 423 s on 8 vCPUs (AMD EPYC).", "r²SCAN+rVV10 single points that steer the search in the DFT code, 11 runs (65 atoms): 11 to 30 s each on one H100.", "search for sites and paths on the learned potential PET-OMat-S v1.0.0, corrected to the DFT points so far, 3 runs (65 atoms): 135 to 545 s each on 8 vCPUs (Intel Xeon).", "r²SCAN+rVV10 points that settle a minimum, and its search for lower states, in the DFT code, 4 runs (65 atoms): 29 to 37 s each on one H100.", "r²SCAN+rVV10 points that settle a saddle, and its search for lower states, in the DFT code, 4 runs (65 atoms): 36 to 55 s each on one H100.", "r²SCAN+rVV10 single point of a clean slab, with the search for lower states, in the DFT code (64 atoms): 16 s on one H100.", "r²SCAN+rVV10 states of a free atom in the DFT code (1 atoms): 152 s on 8 vCPUs (AMD EPYC).", "PBEsol relaxation of a bulk metal in the DFT code (1 atoms): 5 s on 8 vCPUs (AMD EPYC).", "PBEsol relaxation of a clean slab, 2 runs (64 atoms): 13 to 14 s each on one H100.", "PBEsol single point of a clean slab, with the search for lower states, in the DFT code (64 atoms): 12 s on one H100.", "PBEsol states of a free atom in the DFT code (1 atoms): 26 s on 8 vCPUs (AMD EPYC).", "PBEsol points that settle a minimum, and its search for lower states, in the DFT code (65 atoms): 25 s on one H100.", "RPBE relaxation of a bulk metal in the DFT code (1 atoms): 6 s on 8 vCPUs (AMD EPYC).", "RPBE relaxation of a clean slab, 2 runs (64 atoms): 9 to 14 s each on one H100.", "RPBE single point of a clean slab, with the search for lower states, in the DFT code (64 atoms): 17 s on one H100.", "RPBE states of a free atom in the DFT code (1 atoms): 30 s on 8 vCPUs (AMD EPYC).", "RPBE points that settle a minimum, and its search for lower states, in the DFT code (65 atoms): 27 s on one H100."]}